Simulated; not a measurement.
{"formula": "NpP2BrO8", "space_group": "P-1", "property": "relaxed structure and formation energy", "method": {"name": "r²SCAN", "program": "dft", "known_error": "On compounds of Pa to Cm in our tests, with or without rVV10, it missed over 50 measured formation enthalpies by 0.07 to 0.08 eV per atom and 147 volumes by 2.2% on average."}, "notes": ["The values with spin–orbit coupling rest on a further run, with no atom moved and the spins started along c. All the others leave it out. With Pa to Cm we haven't tested the coupling's effect on the formation energy against measurement, and it can differ much between functionals and between programs.", "The hull is built from a list of measured and predicted phases of these elements, in the same method. Most of those were relaxed by a learned potential and then loosely by DFT, which in a few left the potential's cell as it was.", "In our tests the cohesive energies of Th to Cm missed by up to 1 eV per atom.", "A label such as O1 counts that element's sites, in the structure's order.", "Our list of phases has no other structure of this formula, so none was compared.", "A partly filled 5f shell has several states in r²SCAN, and a calculation can end in one that is up to 0.1 eV per atom above the lowest, with another gap and another ranking of the magnetic orders. An order of the 5f electrons can distort a crystal far more here than it really does: in our tests it strained a cubic one by 3.5%.", "The moments on neptunium are the spins alone, without the orbital moment, which opposes the spin and is usually as large or larger. The real moments on neptunium, and their order, may be quite different, or they may vanish.", "Neptunium has no stable isotope, so this crystal is radioactive.", "r²SCAN can choose the wrong magnetic order, or give one to a crystal that really has none."], "caution": "Some of these results are doubtful; see the notes after them.", "structure": {"cell": {"a": 5.457, "b": 5.48, "c": 7.652, "alpha": 82.47, "beta": 89.19, "gamma": 61.42}, "sites": [["Np", "1a", 0, 0, 0], ["P", "2i", 0.3233, 0.3988, 0.7767], ["Br", "1f", 0.5, 0, 0.5], ["O", "2i", 0.1567, 0.7041, 0.8118], ["O", "2i", 0.2144, 0.2206, 0.8914], ["O", "2i", 0.2984, 0.3904, 0.5809], ["O", "2i", 0.3658, 0.7176, 0.1587]], "relaxed_in": "r²SCAN", "before_relaxation": {"source": "a calculated one from the Alexandria database", "space_group": "C2/m", "cell": {"a": 9.645, "b": 5.608, "c": 8.833, "beta": 106.91}, "sites": [["Np", "2a", 0, 0, 0], ["P", "4i", 0.2836, 0, 0.794], ["Br", "2c", 0, 0, 0.5], ["O", "4i", 0.1654, 0, 0.8828], ["O", "4i", 0.2193, 0, 0.6143], ["O", "8j", 0.1187, 0.2765, 0.1522]]}}, "values": {"formation_energy_eV_per_atom": -2.276, "energy_above_hull_meV_per_atom": 67, "cohesive_energy_eV_per_atom": 5.21, "band_gap_eV": 0.58, "gap_is_direct": false, "least_direct_gap_eV": 0.72, "density_g_per_cm3": 4.23, "volume_Å3_per_atom": 16.58, "magnetic_order": "ferromagnetic", "kind_of_order_is_decided_in_this_method": false, "net_moment_μB_per_formula_unit": 2.0, "formation_energy_with_spin_orbit_eV_per_atom": -2.292, "band_gap_with_spin_orbit_eV": 0.61, "dimensions_of_bonding": 3, "is_polar": false, "nearest_neighbours_Å": {"P–O": 1.51, "Br–O": 2.06, "Np–O": 2.12}, "neighbours": {"Np": "6 O (2 at 2.12, 2 at 2.14 and 2 at 2.16 Å) [NpO₆ octahedron, angles 86 to 94°]", "P": "4 O at 1.51 to 1.56 Å", "Br": "2 O at 2.06 Å (180° apart)", "O1, O2 and O4": "1 P at 1.53 to 1.56 Å and 1 Np at 2.12 to 2.16 Å", "O3": "1 P at 1.51 Å and 1 Br at 2.06 Å (P–O–Br 116°)"}, "lowest_mixture_of_other_formulas": [{"formula": "NpP2O7", "space_group": "P2_1/c", "share_of_atoms": 0.833, "formation_energy_eV_per_atom": -2.81, "structure_is_by_analogy": true}, {"formula": "O2", "space_group": "C2/m", "share_of_atoms": 0.083, "formation_energy_eV_per_atom": -0.028, "structure_is_from": "the Materials Project"}, {"formula": "Br2", "share_of_atoms": 0.083}], "energy_above_that_mixture_meV_per_atom": 67}, "notes_on_the_results": {"notes": ["DFT reaches this structure both by itself and after a learned potential has taken the relaxation's first steps. No distortion of lower symmetry was looked for, except any that an order of spins or orbitals brings, so the crystal may be unstable against one.", "The crystal's relaxation began in space group C2/m with 12 atoms in the primitive cell, and didn't keep that symmetry.", "Through its 6 O, Np shares corners with 6 P. Through its 4 O, P shares corners with 3 Np. That count leaves out Br.", "The formation energy is relative to α-Np, black P (measured enthalpies usually start from red P or else from white P, which lies higher), solid Br₂ and O₂ molecules.", "The magnetic order is undecided, since an order that lay near or below parallel spins in rougher runs has no final run on this structure.", "The band gap is indirect, from the zone-boundary point k = (0, 0.5, 0) to the zone-boundary point k = (0.5, 0, 0). Both edges of the gap belong to the majority spin. The least direct gap within one spin lies at the zone-boundary point k = (0.5, 0, 0). r²SCAN puts the filled 5f levels of neptunium too high and the empty ones too low, so the real gap may be much wider than r²SCAN's, as it was by 1.5 to 2 eV in our tests of three dioxides. Here k is in the reciprocal axes of the conventional cell."]}, "run_times": {"relaxation_and_ground_state": ["The learned potential PET-OMat, first guess at the structure, which DFT may not use (12 atoms): 10 s on 4 vCPUs (AMD EPYC).", "r²SCAN single point, 15 runs (12 atoms): from 13 s (63 k-points, light settings) to 5.5 min (90 k-points, spin-polarised, light settings) on 4 vCPUs, summing to 26 min.", "r²SCAN single point, 33 runs (spin-polarised): from 14 s (24 atoms, 36 k-points, light settings) to 2.3 min (24 atoms, 120 k-points) on 16 vCPUs, summing to 28 min.", "r²SCAN relaxation, 14 runs (spin-polarised): from 14 s (12 atoms, 48 k-points, 2 steps) to 24 min (24 atoms, 48 k-points, 31 steps) on 16 vCPUs, summing to 91 min.", "r²SCAN relaxation (24 atoms, 98 k-points, spin-polarised, 16 steps): 20 min on 32 vCPUs (AMD EPYC).", "r²SCAN relaxation, with its SCF unconverged, 4 runs (24 atoms, spin-polarised): from 2.6 min to 6.8 min (both of those: 96 k-points) on 16 vCPUs, summing to 18 min.", "r²SCAN relaxation, unconverged, 3 runs (24 atoms, spin-polarised): from 39 min (96 k-points, 30 steps) to 3.0 h (96 k-points, 40 steps) on 32 vCPUs, summing to 4.8 h.", "r²SCAN relaxation, unconverged, 3 runs (spin-polarised): from 5.6 min (12 atoms, 192 k-points, 30 steps) to 33 min (24 atoms, 98 k-points, 30 steps) on 16 vCPUs, summing to 54 min.", "r²SCAN single point with band energies, 3 runs (12 atoms, spin-polarised): from 28 s (75 k-points, bands at 20 k-points) to 99 s (224 k-points, bands at 14 k-points) on 16 vCPUs, summing to 3.0 min.", "r²SCAN+SOC single point with band energies (12 atoms, 75 k-points, bands at 20 k-points): 94 s on 16 vCPUs (AMD EPYC).", "Together these used 217 vCPU-hours."]}}